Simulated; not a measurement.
{"formula": "Ca2PtSnO6", "space_group": "P2_1/c", "property": "electric field gradients and quadrupole couplings", "method": {"name": "r²SCAN", "program": "dft", "known_error": "In our tests on 74 crystals, 83 quadrupole couplings of various elements lay typically 10% from the measured ones, and within 25% four times in five, though small ones can be far off."}, "notes": ["The gradients are for atoms at rest. Vzz is the tensor's principal value of largest size. A coupling is the size of eQVzz/h, for the isotope's tabulated quadrupole moment Q (Stone, IAEA, INDC(NDS)-0833, 2021). A site's number counts its element's sites in the structure's order.", "Spin–orbit coupling is left out, which can move the gradients at and beside Pt and Sn. In our tests it moved some heavy elements' by next to nothing, and Bi's in Bi₂Se₃ by over half.", "The remaining notes are on the crystal's structure and ground state.", "In our tests on compounds of Rh, Ir, Pd, Pt or Au with oxygen or a halogen, the gap in r²SCAN was typically 30 to 50% narrower than HSE06's, which may itself be too wide."], "values": {"sites": {"Ca": {"Vzz_1e21_V_per_m2": -2.71, "asymmetry": 0.27, "isotope": "43Ca", "quadrupole_coupling_size_MHz": 2.68, "highest_NQR_line_MHz": 0.569}, "Pt": {"Vzz_1e21_V_per_m2": null}, "Sn": {"Vzz_1e21_V_per_m2": -2.23, "asymmetry": 0.18}, "O1": {"Vzz_1e21_V_per_m2": 13.8, "asymmetry": 0.16, "Vzz_axis": "towards a neighbouring Pt", "isotope": "17O", "quadrupole_coupling_size_MHz": 8.57, "highest_NQR_line_MHz": 2.56}, "O2": {"Vzz_1e21_V_per_m2": 13.9, "asymmetry": 0.17, "Vzz_axis": "towards a neighbouring Pt", "isotope": "17O", "quadrupole_coupling_size_MHz": 8.61, "highest_NQR_line_MHz": 2.57}, "O3": {"Vzz_1e21_V_per_m2": 13.8, "asymmetry": 0.32, "Vzz_axis": "towards a neighbouring Pt", "isotope": "17O", "quadrupole_coupling_size_MHz": 8.52, "highest_NQR_line_MHz": 2.51}}}, "structure": {"cell": {"a": 5.456, "b": 5.64, "c": 9.451, "beta": 124.56}, "sites": [["Ca", "4e", 0.2319, 0.0589, 0.7487], ["Pt", "2a", 0, 0, 0], ["Sn", "2d", 0.5, 0, 0.5], ["O", "4e", 0.1398, 0.2014, 0.4462], ["O", "4e", 0.245, 0.6999, 0.4441], ["O", "4e", 0.3537, 0.0382, 0.2471]], "relaxed_in": "r²SCAN", "starting_structure": "a calculated one from the Alexandria database"}, "ground_state": {"method": "r²SCAN", "program": "dft", "energy_above_hull_meV_per_atom": 37, "magnetic_order": "none"}, "notes_on_the_results": {"notes": ["In 10²¹ V/m², Vzz comes out as −0.97 (asymmetry 0.70) at Pt. That isn't given as a value, since it's what is left of large parts that cancel, on which our codes have disagreed.", "By Löwdin's projections, O1's p orbital along the axis of Vzz holds 1.46 electrons, and the two across it 1.79 each on average; O2's p orbital along the axis of Vzz holds 1.46 electrons, and the two across it 1.79 each on average; O3's p orbital along the axis of Vzz holds 1.46 electrons, and the two across it 1.78 each on average. These counts move charge from anions to cations, so they compare only between sites with like neighbours, and to about 0.03 electron. In our tests such counts followed large changes of a gradient, but not always those of about 10%."]}, "run_times": {"this_property": ["r²SCAN single point with electric field gradients (20 atoms, 160 k-points): 9 s on 16 vCPUs (AMD EPYC).", "r²SCAN single point (20 atoms, 160 k-points): 12 s on 16 vCPUs (AMD EPYC).", "Together these used 5.6 vCPU-minutes."]}}